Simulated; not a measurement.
{"stack": "amorphous Al₂O₃ on β-Ga₂O₃(-201)", "model": "The clean cell has 270 atoms and is 10.6 × 10.6 Å in the plane. It repeats 14 Å of β-Ga₂O₃ and 11 Å of amorphous Al₂O₃, with no vacuum. The periodic stack has 14 Å of β-Ga₂O₃(-201), at its own lattice, and 11 Å of amorphous Al₂O₃, with two abrupt interfaces and no hydrogen. The glass was melted and quenched between the crystal's faces, with springs to keep the crystal whole, on the learned potential NEP89, and then annealed on the learned potential PET-MAD, while a restraint kept the layers from polarising along the normal. This one was chosen from 8 that r²SCAN relaxed, by their energies, gaps, built-in fields and odd coordinations. r²SCAN aged it by keeping whichever of 350 local disturbances lowered it, and relaxed its atoms and its period. It keeps a mean in-plane tension of 4 GPa, the interfaces' own included. It is one model of many possible local structures. The Al₂O₃ has partly ordered, following the crystal, with its O in five planes, so it is no true glass, though its band edges are taken as the glass's.", "method": "Plane-wave PAW DFT, with waves that fade out about a cutoff of 510 eV and end at 561, the one k-point (¼, ¼, ¼) and 0.01 eV of Gaussian smearing. The meta-GGA r²SCAN and the screened hybrid HSE06 each relaxed all the atoms, at a fixed lattice. A layer's band edges are calculated apart, in the same functional on a k-mesh, and lined up by the potential at its inner atoms. They are the bulk material's, and lack a thin layer's confinement, though a monolayer's are those of the lone sheet. A crystal's have r²SCAN's shift from spin–orbit coupling, which nothing else has, and a glass's lie in the tails of its bands. The edges of β-Ga₂O₃ are its own crystal's, with the stack's lattice, over the whole zone and with r²SCAN's shift from spin–orbit coupling. The edges of amorphous Al₂O₃ are the mean highest filled and lowest empty levels of 6 bulk cells of about 110 atoms. They lie in its bands' tails, lack spin–orbit coupling, and in HSE06 scatter by 0.16 and 0.10 eV. Learned potentials quenched those cells, which were picked from more for a low energy and a wide gap, and DFT relaxed them.", "known_errors": "Against 36 measured valence offsets at insulators, HSE06 was 0.73 eV off on average (36% of their size), mostly too low. That missed our marks, but beat predicting no change between like cases. Against 21 measured barriers for electrons, counted from either edge of the channel, HSE06 was 0.62 eV off on average (19% of their size). That missed our marks, but beat predicting no change between like cases. Laboratories differ by over 1 eV on several of these pairs, and many samples have an interlayer that these stacks lack. This stack's HSE06 barrier for holes from β-Ga₂O₃ into amorphous Al₂O₃, as a mean over its interfaces, is 0.77 eV (14% of the latter layer's calculated gap) under the median of 3 laboratories' measurements, which span 0.8 eV. So small an interface with a glass has a dipole of its own: over the unstrained models of SiO₂ on Si(001), HSE06's barrier for holes runs from 3.4 to 4.1 eV, a range of 18%. G₀W₀'s edges aren't shown to be better than the hybrids'. It has no vertex terms or vibrations, its gap of Si is 1.41 eV, or 26% over the 1.12 measured at room temperature, and a start from r²SCAN made seven crystals' gaps 6 to 15% narrower.", "band_offsets": [{"at": "interface 1, β-Ga₂O₃(-201) under amorphous Al₂O₃", "from": "β-Ga₂O₃", "into": "amorphous Al₂O₃", "barrier for holes, eV": {"HSE06": -0.68, "HISS": -0.74, "TASK": -0.73, "r²SCAN": -0.67}, "barrier for electrons, eV": {"HSE06": 1.93, "HISS": 1.9, "TASK": 2.63, "r²SCAN": 2.03}}, {"at": "interface 2, β-Ga₂O₃(-201) over amorphous Al₂O₃", "from": "β-Ga₂O₃", "into": "amorphous Al₂O₃", "barrier for holes, eV": {"HSE06": -0.71, "HISS": -0.75, "TASK": -0.72, "r²SCAN": -0.67}, "barrier for electrons, eV": {"HSE06": 1.96, "HISS": 1.91, "TASK": 2.62, "r²SCAN": 2.02}}], "layers": [{"material": "β-Ga₂O₃", "heights_angstrom": [0.0, 14.0], "bulk_gap_eV": {"HSE06": 4.19, "HISS": 5.35, "TASK": 4.22, "r²SCAN": 3.02}, "the edges' shifts by G₀W₀ from HSE06, in the bulk crystal, eV": {"valence": -1.09, "conduction": 0.18}, "HSE06's slope of an electron's energy along z, eV/nm, by a fit that is drawn towards zero where the sites scatter": 0.03}, {"material": "amorphous Al₂O₃", "heights_angstrom": [14.0, 25.4], "bulk_gap_eV": {"HSE06": 5.44, "HISS": 6.51, "TASK": 6.12, "r²SCAN": 4.37}, "HSE06's slope of an electron's energy along z, eV/nm, by a fit that is drawn towards zero where the sites scatter": -0.01}], "this_cell's_own_gap_at_its_k_point_eV": {"HSE06": 4.32, "HISS": 5.37, "TASK": 4.27, "r²SCAN": 3.14}, "structure_in_HSE06": {"lattice_angstrom": [[10.586, 0.0, 0.0], [0.325, 10.581, 0.0], [0.0, 0.0, 25.389]], "symbols": ["Ga", "Ga", "Ga", "Ga", "Ga", "Ga", "Ga", "Ga", "Ga", "Ga", "Ga", "Ga", "Ga", "Ga", "Ga", "Ga", "Ga", "Ga", "Ga", "Ga", "Ga", "Ga", "Ga", "Ga", "Ga", "Ga", "Ga", "Ga", "Ga", "Ga", "Ga", "Ga", "Ga", "Ga", "Ga", "Ga", "Ga", "Ga", "Ga", "Ga", "Ga", "Ga", "Ga", "Ga", "Ga", "Ga", "Ga", "Ga", "Ga", "Ga", "Ga", "Ga", "Ga", "Ga", "Ga", "Ga", "Ga", "Ga", "Ga", "Ga", "O", "O", "O", "O", "O", "O", "O", "O", "O", "O", "O", "O", "O", "O", "O", "O", "O", "O", "O", "O", "O", "O", "O", "O", "O", "O", "O", "O", "O", "O", "O", "O", "O", "O", "O", "O", "O", "O", "O", "O", "O", "O", "O", "O", "O", "O", "O", "O", "O", "O", "O", "O", "O", "O", "O", "O", "O", "O", "O", "O", "O", "O", "O", "O", "O", "O", "O", "O", "O", "O", "O", "O", "O", "O", "O", "O", "O", "O", "O", "O", "O", "O", "O", "O", "O", "O", "O", "O", "O", "O", "Al", "Al", "Al", "Al", "Al", "Al", "Al", "Al", "Al", "Al", "Al", "Al", "Al", "Al", "Al", "Al", "Al", "Al", "Al", "Al", "Al", "Al", "Al", "Al", "Al", "Al", "Al", "Al", "Al", "Al", "Al", "Al", "Al", "Al", "Al", "Al", "Al", "Al", "Al", "Al", "Al", "Al", "Al", "Al", "Al", "Al", "Al", "Al", "O", "O", "O", "O", "O", "O", "O", "O", "O", "O", "O", "O", "O", "O", "O", "O", "O", "O", "O", "O", "O", "O", "O", "O", "O", "O", "O", "O", "O", "O", "O", "O", "O", "O", "O", "O", "O", "O", "O", "O", "O", "O", "O", "O", "O", "O", "O", "O", "O", "O", "O", "O", "O", "O", "O", "O", "O", "O", "O", "O", "O", "O", "O", "O", "O", "O", "O", "O", "O", "O", "O", "O"], "positions_angstrom": [[9.87, 2.26, 0.35], [5.97, 8.69, 0.11], [7.83, 0.15, 0.42], [3.67, 6.66, 0.22], [1.68, 4.24, 0.44], [9.37, 4.95, 2.48], [7.27, 2.9, 2.48], [5.06, 0.8, 2.42], [3.21, 9.28, 2.16], [1.04, 7.19, 2.25], [8.69, 8.03, 2.18], [6.45, 5.89, 2.01], [4.34, 3.77, 2.08], [2.07, 1.6, 2.23], [10.84, 10.11, 2.63], [10.0, 2.27, 4.15], [5.98, 8.54, 4.01], [7.79, 0.11, 4.16], [3.78, 6.5, 3.96], [1.66, 4.36, 4.07], [9.76, 6.88, 5.14], [7.56, 4.77, 5.21], [5.38, 2.65, 5.2], [3.2, 0.52, 5.16], [1.39, 8.95, 5.25], [9.24, 9.59, 6.99], [7.06, 7.49, 6.96], [4.86, 5.38, 6.95], [2.68, 3.25, 6.98], [0.51, 1.13, 6.99], [10.29, 4.14, 6.99], [8.11, 2.03, 7.02], [6.26, 10.48, 6.97], [4.1, 8.35, 6.94], [1.9, 6.23, 6.96], [9.78, 6.85, 8.79], [7.58, 4.76, 8.81], [5.41, 2.65, 8.79], [3.24, 0.51, 8.76], [1.39, 8.96, 8.77], [9.2, 0.91, 9.87], [7.36, 9.36, 9.86], [5.18, 7.25, 9.85], [2.99, 5.15, 9.86], [0.8, 3.04, 9.86], [8.67, 3.65, 11.66], [6.49, 1.52, 11.65], [4.65, 9.98, 11.63], [2.46, 7.87, 11.66], [0.26, 5.76, 11.69], [10.09, 8.73, 11.67], [7.9, 6.63, 11.71], [5.7, 4.53, 11.71], [3.54, 2.41, 11.66], [1.36, 0.28, 11.63], [9.22, 0.9, 13.35], [7.37, 9.35, 13.42], [5.16, 7.27, 13.47], [2.97, 5.15, 13.46], [0.82, 3.0, 13.39], [1.5, 4.48, 5.93], [5.87, 8.7, 5.9], [9.32, 0.78, 8.01], [3.11, 5.03, 7.99], [7.46, 9.23, 7.99], [5.28, 7.13, 7.98], [9.88, 2.39, 6.0], [3.67, 6.6, 5.86], [0.92, 2.9, 8.0], [7.69, 0.25, 6.0], [10.8, 10.16, 5.99], [4.23, 3.83, 5.95], [8.73, 3.58, 8.01], [6.42, 5.96, 5.96], [8.62, 8.05, 5.96], [4.71, 9.9, 7.97], [2.53, 7.78, 7.95], [0.35, 5.66, 8.0], [6.54, 1.45, 8.0], [2.07, 1.71, 5.97], [0.86, 7.28, 5.74], [7.08, 3.08, 5.75], [8.09, 6.42, 8.22], [10.28, 8.52, 8.22], [1.55, 0.06, 8.22], [4.9, 0.96, 5.71], [5.9, 4.32, 8.22], [9.27, 5.2, 5.72], [3.73, 2.19, 8.21], [3.07, 9.43, 5.75], [6.45, 10.26, 3.51], [6.87, 7.68, 10.42], [4.68, 5.58, 10.43], [4.29, 8.19, 3.42], [10.52, 3.93, 3.57], [0.31, 1.35, 10.4], [8.32, 1.77, 3.6], [2.5, 3.47, 10.4], [9.05, 9.8, 10.41], [2.07, 6.03, 3.43], [1.84, 6.33, 10.67], [4.93, 5.32, 3.11], [8.05, 2.11, 10.64], [2.76, 3.22, 3.15], [6.2, 10.57, 10.62], [10.23, 4.23, 10.64], [7.11, 7.37, 3.14], [0.62, 1.08, 3.48], [4.02, 8.43, 10.63], [9.25, 9.46, 3.44], [7.48, 4.89, 10.67], [5.3, 2.77, 10.66], [5.5, 2.53, 3.33], [3.13, 0.63, 10.62], [1.27, 9.08, 10.63], [3.31, 0.39, 3.3], [9.89, 6.72, 3.26], [7.66, 4.64, 3.36], [1.48, 8.84, 3.41], [9.68, 6.99, 10.66], [6.93, 3.3, 12.74], [3.88, 1.91, 1.24], [10.49, 8.5, 1.32], [1.84, 10.43, 1.32], [9.12, 5.42, 12.77], [0.69, 7.54, 12.79], [6.2, 4.02, 1.16], [8.39, 6.14, 1.17], [4.74, 1.17, 12.72], [2.88, 9.61, 12.67], [6.32, 6.07, 12.7], [4.13, 3.96, 12.66], [0.39, 5.52, 1.07], [2.61, 7.69, 1.29], [6.65, 1.44, 1.26], [8.53, 8.18, 12.66], [10.71, 10.29, 12.62], [4.76, 9.96, 1.1], [8.81, 3.39, 1.42], [1.99, 1.81, 12.63], [5.44, 6.95, 0.77], [3.37, 4.86, 0.82], [1.3, 4.68, 12.86], [9.72, 2.58, 12.84], [7.52, 0.45, 12.84], [9.59, 0.47, 1.17], [0.98, 2.67, 1.08], [3.47, 6.84, 12.96], [7.6, 9.08, 1.02], [5.69, 8.91, 12.84], [5.6, 3.13, 22.76], [7.31, 0.68, 16.11], [6.89, 3.38, 14.54], [1.86, 1.71, 16.01], [3.82, 4.12, 18.73], [3.1, 9.41, 23.55], [8.62, 8.3, 23.66], [5.48, 7.65, 22.82], [9.58, 5.66, 25.3], [1.73, 1.72, 23.68], [9.15, 5.49, 14.6], [6.98, 3.41, 18.08], [8.21, 5.95, 18.36], [5.21, 2.07, 20.28], [6.44, 6.07, 15.92], [10.22, 4.11, 18.91], [4.41, 9.71, 20.79], [5.02, 5.3, 21.35], [2.34, 8.32, 16.96], [7.98, 6.49, 21.39], [4.67, 1.21, 14.52], [8.88, 3.73, 22.9], [9.06, 9.6, 20.87], [10.52, 1.28, 20.9], [7.79, 0.54, 18.82], [1.23, 9.11, 20.84], [1.93, 3.07, 20.82], [9.26, 0.64, 23.22], [10.5, 10.36, 16.17], [2.8, 9.73, 14.44], [9.65, 2.73, 16.21], [0.56, 7.65, 14.6], [0.33, 7.42, 18.69], [0.97, 7.37, 23.73], [6.81, 2.87, 25.15], [1.08, 0.43, 18.28], [6.16, 0.07, 22.75], [0.46, 9.94, 0.03], [3.61, 7.18, 20.12], [6.63, 8.27, 19.11], [1.37, 5.16, 16.45], [4.48, 0.97, 25.15], [8.46, 8.3, 16.43], [5.57, 9.05, 16.16], [0.32, 5.82, 21.31], [4.06, 3.9, 16.11], [4.09, 0.14, 17.91], [2.64, 4.76, 23.17], [4.26, 8.16, 24.18], [1.5, 6.79, 17.35], [5.67, 4.53, 15.21], [10.7, 5.75, 19.56], [2.91, 9.43, 21.76], [0.23, 1.03, 24.36], [0.46, 2.88, 19.86], [1.56, 1.83, 21.96], [8.14, 10.53, 22.33], [7.18, 3.69, 23.49], [5.35, 7.37, 15.31], [0.11, 1.37, 17.12], [7.98, 2.26, 17.06], [7.55, 9.63, 19.71], [9.49, 2.21, 22.24], [6.91, 7.97, 23.98], [4.17, 5.56, 19.67], [9.42, 9.73, 24.4], [5.64, 0.13, 17.06], [4.28, 4.41, 22.77], [4.92, 8.34, 19.71], [1.16, 0.18, 19.95], [8.02, 6.68, 15.32], [3.48, 2.94, 20.0], [2.16, 8.24, 15.16], [3.53, 2.31, 15.36], [1.52, 8.95, 24.26], [2.6, 1.03, 17.55], [1.66, 4.66, 21.67], [8.65, 8.03, 21.92], [5.26, 2.41, 24.41], [6.62, 1.92, 19.16], [6.93, 5.25, 17.39], [6.75, 8.08, 17.34], [9.09, 0.98, 15.19], [10.3, 8.59, 19.92], [2.19, 6.13, 24.21], [3.05, 0.53, 24.1], [10.6, 10.24, 21.92], [2.05, 3.41, 24.15], [3.95, 9.05, 17.25], [0.74, 2.9, 15.22], [9.86, 7.04, 24.24], [5.54, 9.32, 22.08], [2.11, 7.91, 19.63], [2.88, 5.04, 15.26], [6.4, 6.24, 22.08], [9.31, 7.19, 17.71], [4.09, 6.86, 21.8], [9.13, 0.69, 19.9], [4.37, 0.44, 19.66], [10.49, 4.17, 17.18], [1.3, 0.24, 15.14], [9.74, 4.15, 24.41], [8.55, 3.88, 15.07], [8.26, 1.67, 24.68], [6.3, 1.76, 15.0], [0.19, 5.98, 15.12], [5.4, 1.47, 21.97], [9.23, 5.23, 21.84], [5.8, 3.72, 20.97], [7.48, 6.8, 19.72], [8.72, 10.21, 17.24], [5.1, 3.52, 17.67], [2.66, 4.19, 17.43], [9.99, 8.76, 15.4], [0.9, 7.31, 22.0], [7.27, 9.49, 15.26], [6.19, 10.5, 24.5], [4.45, 10.15, 14.94], [1.04, 9.46, 17.45], [8.47, 4.26, 18.97]]}, "run_times": ["r²SCAN relaxation (270 atoms): 60 s on 16 vCPUs (AMD EPYC).", "r²SCAN single point with a search for lower states in the DFT code (270 atoms): 108 s on 16 vCPUs (AMD EPYC).", "HSE06 relaxation (270 atoms): 278 s on 16 vCPUs (AMD EPYC).", "HSE06 single point with a search for lower states in the DFT code (270 atoms): 558 s on 32 vCPUs (AMD EPYC).", "HISS single point with a search for lower states in the DFT code (270 atoms): 734 s on 32 vCPUs (AMD EPYC).", "TASK single point with a search for lower states in the DFT code (270 atoms): 107 s on 16 vCPUs (AMD EPYC)."]}